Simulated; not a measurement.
{"formula": "Cr6RhIr5", "space_group": "Immm", "property": "magnetic ground state among collinear orders", "method": {"name": "r²SCAN", "program": "dft", "known_error": "On metals of V to Ni other than oxides and halides in our tests, it told rightly whether a magnet has a net moment or is an antiferromagnet in 82 of 96, made strong magnets' net moments 14% too large on average, and gave moments to 13 of 22 that have no magnetic order. Its competing phases and elements may have used any of our builds. Put on one zero, their energies agreed within 0.13 meV per atom in nine of ten, but about one magnetic run in fifty ended in another state."}, "notes": ["The moments are spins alone, and a site's is that within a sphere whose radius is about 0.4 of its atom's shortest bond.", "A label such as Cr1 counts that element's sites, in the structure's order.", "The values with spin–orbit coupling rest on a further run, with no atom moved and the spins started along c. All the others leave it out.", "r²SCAN puts the magnetic metals Cr, Fe and Co too low in energy beside many of their compounds, so one that has been made can seem unstable, most of all where that element is among its competing phases.", "Plain r²SCAN's moments in the antiferromagnetic metals that we tested were about right where the measured ones are large, but 1 to 2 μB too high where those are about 2 μB or less. Plain r²SCAN also gives moments, small or large, to many metals that have no magnetic order.", "r²SCAN's large moments on Cr made several metals' volumes over 5% too large in our tests."], "caution": "Some of these results are doubtful; see the notes after them.", "values": {"magnetic_order": "antiferromagnetic", "kind_of_order_is_decided_in_this_method": true, "net_moment_μB_per_formula_unit": 0.0, "site_moments_μB": {"Cr1": [2.69, -2.69], "Cr2": [2.68, -2.68]}, "with_spin_orbit": {"sizes_of_spin_moments_μB": {"Cr": 2.67}}, "without_it_on_the_same_k_points": {"sizes_of_spin_moments_μB": {"Cr": 2.69}}, "list_of_orders": [{"order": "the ground state's order (spins opposed in all of the Cr2–Cr2 pairs at 2.71 Å, all of the Cr1–Cr2 pairs at 2.72 Å and none of the Cr1–Cr1 pairs at 3.69 Å)", "energy_meV_per_magnetic_atom": -273}, {"order": "spins opposed in none of the Cr2–Cr2 pairs at 2.71 Å, all of the Cr1–Cr2 pairs at 2.72 Å and none of the Cr1–Cr1 pairs at 3.69 Å", "energy_meV_per_magnetic_atom": -179}, {"order": "spins opposed in all of the Cr2–Cr2 pairs at 2.71 Å, all of the Cr1–Cr2 pairs at 2.72 Å and all of the Cr1–Cr1 pairs at 3.69 Å", "energy_meV_per_magnetic_atom": -178}, {"order": "parallel spins", "energy_meV_per_magnetic_atom": 0}]}, "structure": {"cell": {"a": 3.84, "b": 7.381, "c": 11.526}, "sites": [["Cr", "4g", 0, 0.2497, 0], ["Cr", "8l", 0, 0.2501, 0.3332], ["Rh", "2b", 0, 0.5, 0.5], ["Ir", "2c", 0.5, 0.5, 0], ["Ir", "4i", 0, 0, 0.1664], ["Ir", "4j", 0.5, 0, 0.3327]], "relaxed_in": "r²SCAN", "starting_structure": "a calculated one from the Alexandria database"}, "ground_state": {"method": "r²SCAN", "program": "dft", "energy_above_hull_meV_per_atom": 9}, "notes_on_the_results": {"notes": ["By their coarse meshes of k-points, the list's energies can be several meV off.", "Spins are opposed in all of the Cr2–Cr2 pairs at 2.71 Å and in all of the Cr1–Cr2 pairs at 2.72 Å. The spins form alternating (001) layers, 1.9 Å apart.", "This is the lowest state found from 34 collinear starts. The list's distances and energies, per Cr, are from rougher runs with fewer k-points, on one structure close to the final one. With the two compared states relaxed and with the full k-points, this state lies 234 meV per Cr below parallel spins. The list leaves out further states, from −101 up."]}}